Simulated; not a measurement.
{"material": "Mg on 3C-SiC(110)", "family": "contacts to silicon carbide", "design": {"semiconductor": "3C-SiC", "face": "(110)", "contact": "Mg"}, "name": "Mg on 3C-SiC(110)", "semiconductor": "3C-SiC", "semiconductor_face": "(110)", "contact": "Mg", "contact_structure": "hcp", "contact_space_group": "P6_3/mmc", "spin": "none, so any magnetic order is left out", "terminating_element": null, "segregated_element": null, "method": "Periodic cells of alternating semiconductor and contact, each with two interfaces and its own orientation of the contact, which takes the strain. The learned potential PET-MAD chose each cell's endings and arrangement. Our DFT code then relaxed all but the semiconductor's middle in r²SCAN (PAW, 480 eV). A barrier joins r²SCAN's Fermi level to the bulk's HSE06 band edges through the electrostatic potential in that middle, with spin–orbit coupling in the valence edge. It and the interface energy are means of the cell's two interfaces. The interface energy is against the bulk semiconductor and the strained contact, whose strain energy is the learned potential's, at the chemical potentials given, which are in the middle of any range that is left free, and against the pure element for any added atoms. That with no reservoir has each cell at the potentials that favour it least, of those that the two crystals allow. A relaxation has settled once its forces are under 0.12 eV/Å and the next step promises under 0.03 eV, or once they are under 0.35 eV/Å and two steps have gained under 0.03 eV.", "check_against_measurements": {"summary": "This method failed its comparison with measurements on such contacts. Against 8 published barriers of cleanly laid or reacted contacts on bare 6H-SiC, it was 0.39 eV off (root mean square), and 0.18 eV too high on average. Seven more, on oxygen-covered 3C-SiC, were 0.71 eV too low. Over all 15, the difference between two contacts was 0.51 eV off, which is worse than the 0.41 eV of predicting none, and had the right sign in only 12 of 23 pairs that differ by 0.2 eV or more. Most compounds, and interface energies, are unchecked. The calculated gaps are 0.11 to 0.14 eV under the measured ones in Hara's thesis (Kyoto University). So these values are this method's, and aren't known to be a real contact's.", "properties": {}}, "notes": ["with one cell, the barrier is that of the arrangement found, and another search could give a different one", "every interface is clean and at 0 K; the search lets the outer 3 to 4 Å of each crystal mix, which for a reactive metal can take up most or all of the contact, as that may be only 11 Å thick", "the search is short and can miss the lowest arrangement, and the barriers have no image lowering or band bending", "the k-mesh is shifted to leave out the zone's centre, so states at a band's very edge aren't sampled; a negative barrier means that the Fermi level lies in the band, and its size is rough", "VASP supplied the band edges' small steps from the k-mesh to the true extrema, and the spin–orbit shift"], "caution": "Some of these results are doubtful; see the notes after them.", "electron_barrier_eV": 0.66, "hole_barrier_eV": 1.56, "hse06_band_gap_eV": 2.22, "interface_energy_J_per_m2": 1.58, "interface_energy_with_no_reservoir_J_per_m2": 1.58, "values_are": "means over the cells", "cells_without_a_result": 0, "barrier_standard_error_eV": 0.27, "barrier_standard_error_is": "from the 0.27 eV by which such a contact's cells usually scatter", "chemical_potentials_against_the_elements_eV": {"Si": -0.36, "C": -0.36, "Mg": 0.0}, "cells": [{"contact_face": "(10-11)", "contact_strains_percent": [2.7, -6.4], "area_angstrom2": 53.6, "formula": "C48Mg36Si48", "electron_barrier_eV": 0.66, "hole_barrier_eV": 1.56, "interface_energy_J_per_m2": 1.58, "k_mesh": [6, 4, 1], "largest_force_eV_per_angstrom": 0.081, "relaxation_settled": true, "thickest_mixed_layer_angstrom": 0.0, "contact_atoms": 36, "contact_atoms_over_3.6_angstrom_from_the_semiconductors": 24, "structure_from_the_learned_potential": {"lattice_angstrom": [[-6.157, 0.0, 0.0], [-3.079, -8.707, 0.0], [-3.093, -3.412, 33.268]], "species": ["Mg", "Mg", "Mg", "Mg", "Mg", "Mg", "Mg", "Mg", "Mg", "Mg", "Mg", "Mg", "C", "C", "C", "C", "Si", "Si", "Si", "Si", "C", "C", "Si", "Si", "Si", "Si", "C", "C", "Si", "C", "Si", "C", "Si", "C", "Si", "C", "Si", "C", "Si", "C", "Si", "C", "Si", "C", "Si", "C", "Si", "C", "Si", "C", "Si", "C", "Si", "C", "Si", "C", "Si", "C", "Si", "C", "Si", "C", "Si", "C", "Si", "C", "Si", "C", "Si", "C", "Si", "C", "Si", "C", "Si", "C", "Si", "C", "Si", "C", "Si", "C", "Si", "C", "Si", "C", "Si", "C", "Si", "C", "Si", "C", "C", "C", "Si", "Si", "Si", "C", "Si", "C", "Si", "Si", "Si", "Si", "C", "C", "C", "C", "Mg", "Mg", "Mg", "Mg", "Mg", "Mg", "Mg", "Mg", "Mg", "Mg", "Mg", "Mg", "Mg", "Mg", "Mg", "Mg", "Mg", "Mg", "Mg", "Mg", "Mg", "Mg", "Mg", "Mg"], "cartesian_positions_angstrom": [[-7.698, -7.649, -13.051], [-3.076, -1.708, -12.722], [-4.619, -7.649, -13.051], [-7.692, -4.517, -12.761], [-4.614, -4.516, -12.76], [-6.155, -1.708, -12.722], [-6.154, -6.377, -10.698], [-3.076, -6.376, -10.698], [-3.085, -3.618, -10.069], [-6.163, -3.618, -10.069], [-1.539, -0.215, -10.043], [-4.617, -0.215, -10.043], [-3.079, -5.398, -8.529], [-6.158, -5.398, -8.529], [-3.079, -1.088, -8.493], [-6.158, -1.088, -8.493], [-7.697, -6.438, -8.436], [-4.619, -6.438, -8.436], [-4.618, -2.183, -8.386], [-1.539, -2.183, -8.386], [-7.697, -7.615, -6.954], [-4.618, -7.615, -6.954], [-6.157, -8.703, -6.962], [-3.079, -8.703, -6.962], [-3.079, -4.367, -6.947], [-6.158, -4.367, -6.947], [-4.618, -3.285, -6.885], [-1.54, -3.285, -6.885], [-7.696, -6.533, -5.39], [-6.158, -1.077, -5.4], [-4.618, -6.533, -5.39], [-3.079, -1.077, -5.399], [-4.618, -2.167, -5.374], [-6.157, -5.45, -5.397], [-1.54, -2.167, -5.374], [-3.079, -5.45, -5.396], [-6.157, -4.354, -3.848], [-7.696, -7.619, -3.848], [-3.079, -4.354, -3.848], [-4.618, -7.619, -3.848], [-3.079, 0.0, -3.848], [-4.618, -3.265, -3.848], [0.0, 0.0, -3.848], [-1.539, -3.265, -3.848], [-4.618, -2.177, -2.309], [-6.157, -5.442, -2.309], [-1.539, -2.177, -2.309], [-3.079, -5.442, -2.309], [-4.618, -6.531, -2.309], [-3.079, -1.088, -2.309], [-7.696, -6.531, -2.309], [-6.157, -1.088, -2.309], [-3.079, 0.0, -0.77], [-4.618, -3.265, -0.77], [0.0, 0.0, -0.77], [-1.539, -3.265, -0.77], [-3.079, -4.354, -0.77], [-4.618, -7.619, -0.77], [-6.157, -4.354, -0.77], [-7.696, -7.619, -0.77], [-4.618, -6.531, 0.77], [-3.079, -1.088, 0.77], [-7.696, -6.531, 0.77], [-6.157, -1.088, 0.77], [-1.539, -2.177, 0.77], [-3.079, -5.442, 0.77], [-4.618, -2.177, 0.77], [-6.157, -5.442, 0.77], [-3.079, -4.354, 2.309], [-4.618, -7.619, 2.309], [-6.157, -4.354, 2.309], [-7.696, -7.619, 2.309], [0.0, 0.0, 2.309], [-1.539, -3.265, 2.309], [-3.079, 0.0, 2.309], [-4.618, -3.265, 2.309], [-1.539, -2.177, 3.848], [-3.079, -5.442, 3.848], [-4.618, -2.177, 3.848], [-6.157, -5.442, 3.848], [-7.696, -6.531, 3.848], [-6.157, -1.088, 3.848], [-4.618, -6.531, 3.848], [-3.079, -1.088, 3.848], [0.0, -0.004, 5.39], [-1.539, -3.254, 5.399], [-3.078, -0.004, 5.391], [-4.618, -3.254, 5.399], [-6.157, -4.344, 5.375], [-7.696, -7.628, 5.395], [-3.078, -4.344, 5.375], [-4.618, -7.628, 5.396], [-6.157, -5.463, 6.884], [-3.078, -5.463, 6.884], [-4.619, -6.545, 6.947], [-7.697, -6.546, 6.946], [-4.618, -2.174, 6.963], [-6.157, -1.086, 6.953], [-1.539, -2.173, 6.964], [-3.079, -1.086, 6.954], [-6.156, -4.362, 8.386], [-3.077, -4.362, 8.385], [-3.08, -8.62, 8.439], [-6.158, -8.62, 8.439], [-4.617, -3.266, 8.494], [-1.538, -3.266, 8.494], [-4.619, -7.579, 8.527], [-7.698, -7.58, 8.526], [-6.154, -2.407, 10.052], [-4.618, -5.805, 10.056], [-3.075, -2.407, 10.052], [-7.696, -5.806, 10.056], [-4.615, -8.574, 10.694], [-7.694, -8.574, 10.693], [-4.62, -3.87, 12.728], [-3.084, -6.684, 12.688], [-6.16, -1.152, 13.075], [-6.162, -6.684, 12.688], [-1.541, -3.87, 12.728], [-3.081, -1.152, 13.075], [-7.7, -7.953, 15.21], [-3.079, -5.131, 15.296], [-4.628, -2.308, 15.553], [-4.622, -7.953, 15.211], [-6.158, -5.132, 15.296], [-1.549, -2.307, 15.554], [-3.087, -0.479, 17.874], [-7.71, -6.339, 17.888], [-3.099, -3.606, 17.889], [-6.165, -0.48, 17.874], [-4.632, -6.338, 17.889], [-6.178, -3.607, 17.888]]}, "structure_relaxed_in_r2scan": {"lattice_angstrom": [[-6.157, 0.0, 0.0], [-3.079, -8.707, 0.0], [-3.171, -3.36, 33.209]], "species": ["Mg", "Mg", "Mg", "Mg", "Mg", "Mg", "Mg", "Mg", "Mg", "Mg", "Mg", "Mg", "C", "C", "C", "C", "Si", "Si", "Si", "Si", "C", "C", "Si", "Si", "Si", "Si", "C", "C", "Si", "C", "Si", "C", "Si", "C", "Si", "C", "Si", "C", "Si", "C", "Si", "C", "Si", "C", "Si", "C", "Si", "C", "Si", "C", "Si", "C", "Si", "C", "Si", "C", "Si", "C", "Si", "C", "Si", "C", "Si", "C", "Si", "C", "Si", "C", "Si", "C", "Si", "C", "Si", "C", "Si", "C", "Si", "C", "Si", "C", "Si", "C", "Si", "C", "Si", "C", "Si", "C", "Si", "C", "Si", "C", "C", "C", "Si", "Si", "Si", "C", "Si", "C", "Si", "Si", "Si", "Si", "C", "C", "C", "C", "Mg", "Mg", "Mg", "Mg", "Mg", "Mg", "Mg", "Mg", "Mg", "Mg", "Mg", "Mg", "Mg", "Mg", "Mg", "Mg", "Mg", "Mg", "Mg", "Mg", "Mg", "Mg", "Mg", "Mg"], "cartesian_positions_angstrom": [[-7.643, -7.653, -13.067], [-3.064, -1.7, -12.687], [-4.564, -7.653, -13.067], [-7.71, -4.525, -12.747], [-4.632, -4.525, -12.746], [-6.142, -1.7, -12.687], [-6.148, -6.383, -10.674], [-3.069, -6.383, -10.674], [-3.093, -3.626, -10.06], [-6.172, -3.626, -10.061], [-1.539, -0.194, -10.028], [-4.618, -0.194, -10.028], [-3.082, -5.404, -8.53], [-6.16, -5.404, -8.53], [-3.084, -1.072, -8.503], [-6.162, -1.072, -8.503], [-7.699, -6.451, -8.427], [-4.621, -6.451, -8.427], [-4.624, -2.189, -8.412], [-1.545, -2.189, -8.412], [-7.699, -7.618, -6.939], [-4.62, -7.618, -6.939], [-6.16, -8.707, -6.961], [-3.081, -8.707, -6.961], [-3.081, -4.363, -6.949], [-6.16, -4.363, -6.949], [-4.62, -3.28, -6.889], [-1.542, -3.28, -6.889], [-7.697, -6.533, -5.391], [-6.158, -1.08, -5.396], [-4.619, -6.533, -5.391], [-3.08, -1.08, -5.396], [-4.619, -2.171, -5.379], [-6.158, -5.447, -5.396], [-1.54, -2.171, -5.379], [-3.08, -5.447, -5.396], [-6.157, -4.354, -3.848], [-7.696, -7.619, -3.848], [-3.079, -4.354, -3.848], [-4.618, -7.619, -3.848], [-3.079, 0.0, -3.848], [-4.618, -3.265, -3.848], [0.0, 0.0, -3.848], [-1.539, -3.265, -3.848], [-4.618, -2.177, -2.309], [-6.157, -5.442, -2.309], [-1.539, -2.177, -2.309], [-3.079, -5.442, -2.309], [-4.618, -6.531, -2.309], [-3.079, -1.088, -2.309], [-7.696, -6.531, -2.309], [-6.157, -1.088, -2.309], [-3.079, 0.0, -0.77], [-4.618, -3.265, -0.77], [0.0, 0.0, -0.77], [-1.539, -3.265, -0.77], [-3.079, -4.354, -0.77], [-4.618, -7.619, -0.77], [-6.157, -4.354, -0.77], [-7.696, -7.619, -0.77], [-4.618, -6.531, 0.77], [-3.079, -1.088, 0.77], [-7.696, -6.531, 0.77], [-6.157, -1.088, 0.77], [-1.539, -2.177, 0.77], [-3.079, -5.442, 0.77], [-4.618, -2.177, 0.77], [-6.157, -5.442, 0.77], [-3.079, -4.354, 2.309], [-4.618, -7.619, 2.309], [-6.157, -4.354, 2.309], [-7.696, -7.619, 2.309], [0.0, 0.0, 2.309], [-1.539, -3.265, 2.309], [-3.079, 0.0, 2.309], [-4.618, -3.265, 2.309], [-1.539, -2.177, 3.848], [-3.079, -5.442, 3.848], [-4.618, -2.177, 3.848], [-6.157, -5.442, 3.848], [-7.696, -6.531, 3.848], [-6.157, -1.088, 3.848], [-4.618, -6.531, 3.848], [-3.079, -1.088, 3.848], [-0.001, -0.005, 5.391], [-1.54, -3.258, 5.397], [-3.079, -0.005, 5.391], [-4.618, -3.258, 5.397], [-6.158, -4.349, 5.379], [-7.697, -7.627, 5.395], [-3.079, -4.35, 5.379], [-4.619, -7.627, 5.395], [-6.159, -5.462, 6.886], [-3.08, -5.462, 6.887], [-4.619, -6.546, 6.948], [-7.698, -6.546, 6.947], [-4.619, -2.179, 6.962], [-6.158, -1.09, 6.94], [-1.54, -2.179, 6.962], [-3.08, -1.091, 6.94], [-6.159, -4.371, 8.406], [-3.081, -4.371, 8.406], [-3.082, -8.633, 8.429], [-6.16, -8.633, 8.429], [-4.62, -3.256, 8.504], [-1.542, -3.256, 8.504], [-4.62, -7.587, 8.528], [-7.699, -7.587, 8.528], [-6.157, -2.388, 10.038], [-4.622, -5.812, 10.052], [-3.079, -2.389, 10.038], [-7.701, -5.812, 10.052], [-4.616, -8.568, 10.684], [-7.694, -8.568, 10.684], [-4.62, -3.844, 12.742], [-3.086, -6.686, 12.695], [-6.15, -1.131, 13.117], [-6.165, -6.686, 12.695], [-1.541, -3.844, 12.743], [-3.072, -1.131, 13.117], [-7.705, -7.94, 15.182], [-3.073, -5.12, 15.271], [-4.594, -2.314, 15.542], [-4.626, -7.939, 15.182], [-6.152, -5.12, 15.271], [-1.516, -2.314, 15.542], [-3.093, -0.462, 17.874], [-7.669, -6.301, 17.871], [-3.048, -3.601, 17.876], [-6.172, -0.462, 17.874], [-4.591, -6.301, 17.871], [-6.127, -3.601, 17.876]]}}], "notes_on_the_results": {"notes": ["in cell 1 the thin contact has sheared, changed its structure or lost its order, as most atoms in its middle have left its crystal's sites, and the interface energy includes what that gained"]}, "run_times": ["structure search with the learned potential PET-MAD (132 atoms): 835 s on 16 vCPUs (AMD EPYC).", "r²SCAN relaxation in our DFT code (132 atoms): 55 s on 16 vCPUs (Intel Xeon).", "r²SCAN single point in our DFT code (132 atoms): 268 s on 16 vCPUs (AMD EPYC)."]}